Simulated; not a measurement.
{"formula": "La4Si2O7S3", "space_group": "I4_1/amd", "property": "point defect", "of": {"defect": "interstitial H"}, "method": {"name": "r²SCAN supercell at one k-point, searched from several starting structures in PBEsol, corrected for its size, and set against HSE06's band edges", "program": "VASP 6.6.1, with our DFT code for the band edges and the permittivity, and pydefect 0.10.1 for the correction", "known_error": "Hydrogen's levels were 0.07 eV from measured ones on average in eight semiconductors, though in wide gaps it came out deep where a shallow state is also seen; formation energies were 0.5 eV off for Schottky and Frenkel pairs, nearly all in halides, and a like calculation of neutral oxygen vacancies was 0.8 eV off."}, "notes": ["Charges from +1 to −1 were calculated, in a supercell of 64 atoms whose images lie 11.2 Å apart. There, at one mean-value k-point, away from Γ, VASP relaxed twelve defect structures with PBEsol, and then, with r²SCAN, the best at each charge that the defect held. A relaxation stops, often at its first step in the second functional, once it is predicted to gain under 4 meV more in the first or 8 meV in the second, and that gain is counted. One that runs out of steps may have up to 50 meV left. The size correction (after Kumagai and Oba) uses a static permittivity of 17.3 to 18.4 by axis.", "Only its likeliest places were calculated, so a lower one may have been missed. Only the nearest neighbours are listed, so longer bonds may be left out. HSE06 often makes so wide a gap too narrow, by a few tenths of an eV or, in the widest, by over 2 eV, so levels may lie further from one edge or both than is given, and one just inside the true gap may be missed. The edges' error also passes into the formation energies of charged states, and of those with a shallow or localised carrier.", "The remaining notes are on the crystal's structure and ground state.", "The gap in r²SCAN is typically 20 to 30% too narrow, by our tests."], "caution": "Some of these results are doubtful; see the notes after them.", "structure": {"origin_choice": 2, "cell": {"a": 12.159, "c": 14.443}, "sites": [["La", "16g", 0.1709, 0.4209, 0.875], ["La", "16h", 0, 0.0124, 0.3424], ["Si", "16h", 0, 0.1266, 0.0977], ["O", "8e", 0, 0.25, 0.1435], ["O", "16h", 0, 0.0264, 0.1742], ["O", "32i", 0.1164, 0.11, 0.044], ["S", "4a", 0, 0.75, 0.125], ["S", "4b", 0, 0.25, 0.375], ["S", "16f", 0.3506, 0, 0]], "relaxed_in": "r²SCAN", "starting_structure": "a measured one from the Crystallography Open Database"}, "values": {"host_band_gap_eV": 3.74, "stable_charges": [1, -1], "transition_levels": [{"charges": "+1/-1", "above_valence_band_eV": 2.51, "below_conduction_band_eV": 1.24}], "formation_energy_with_fermi_level_at_valence_band_top_eV": {"+1": -0.77, "-1": 4.25}, "formation_energy_with_fermi_level_in_mid_gap_eV": 1.1, "growth_for_these_energies": {"favours_the_defect": "most", "chemical_potentials_from_elements_at_0_K_eV": {"H": -0.71}, "in_equilibrium_with": ["H₂ gas at 1000 K and 1 bar"]}}, "ground_state": {"method": "r²SCAN", "program": "our DFT code", "energy_above_hull_meV_per_atom": 0, "magnetic_order": "none"}, "notes_on_the_results": {"notes": ["Aligned by the mean electrostatic potential, HSE06's valence-band top lies 0.42 eV below r²SCAN's, and its conduction-band bottom 0.32 eV above r²SCAN's, whose gap is 3.01 eV with the supercell's settings. Unless it is said below, a deep level stays put while those edges move, so its depth changes by that edge's shift.", "The level (+1/−1) takes more than one electron at once (negative U), and there the charge 0 lies 0.84 eV higher with its electron self-trapped (and its self-interaction taken out).", "At a charge of +1, it has 1 S at 1.36 Å. At a charge of −1, it has 1 Si at 1.79 Å, 1 O at 2.17 Å and 2 La at 2.32 Å.", "Much of the conduction-band bottom lies on La, whose 4f levels r²SCAN misplaces, so the defect's levels are less sure than usual.", "These further numbers aren't settled. The distortion that traps the electron costs 0.67 eV, so that its light would peak at 2.69 eV.", "With the Fermi level at the valence-band top, the formation energy is 2.58 eV at a charge of 0. By these runs that charge is never stable.", "H₂ is taken as no richer than at 1000 K and 1 bar, and all else is at 0 K. Steam and hydrogen's other gaseous compounds are counted only as solids at 0 K, so in a crystal that hydrogen reduces easily the true formation energy is higher. With the Fermi level less than 0.77 eV above the valence-band top its energy is below zero, so it would form until it had pushed the Fermi level back."]}, "run_times": {"this_property": ["Our DFT code, r²SCAN single point (64 atoms, 2×2×2 k-mesh): 18 s on 4 vCPUs (AMD EPYC 9R45).", "Our DFT code, HSE06 single point with band energies (64 atoms, 2×2×2 k-mesh, bands at 1 k-point): 7.5 min on 32 vCPUs (Intel Xeon).", "Our DFT code, r²SCAN single point with band energies (64 atoms, 16 k-points, bands at 4 k-points): 15 s on 16 vCPUs (Intel Xeon).", "Our DFT code, r²SCAN DFPT Γ-point phonons, permittivity and Born charges with their ground state (64 atoms, 16 k-points, further k-points of its own for the field's response): 5.3 min on 16 vCPUs (AMD EPYC).", "pydefect, finite-size charge corrections, 19 runs: 1 to 4 s each on 4 vCPUs, summing to 49 s.", "Its runs, timed or not, include those on the perfect crystal, and any on an element, but not those behind its hull of competing phases."]}}